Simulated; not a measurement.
{"formula": "Np4PuS10", "space_group": "I4/m", "property": "effective masses", "method": {"name": "r²SCAN without spin–orbit coupling or phonons, as the bare bands' conductivity masses, averaged over each edge's carriers at 300 K", "program": "The DFT code and BoltzTraP2 26.3.1", "known_error": "We have no test on magnets or on bands as narrow as its electrons', whose masses depend strongly on the functional, and whose real carriers often hop as small polarons."}, "notes": ["A carrier's mass is the harmonic mean over directions.", "The distance to the next band is the least at one k-point, among the states within 0.1 eV of the edge.", "A density-of-states mass is that of one band with both spins which would hold as many carriers.", "The moments are held in their order, which a real crystal may have lost at 300 K. Another order, even of nearly the same energy, can halve or double a heavy mass.", "In reality an actinide's 5f bands are much changed by spin–orbit coupling and by correlation, which are left out, so the figures for any edge that is made of them are only a rough guide.", "Coordinates of k are in the reciprocal axes of the conventional cell.", "The remaining notes are on the crystal's structure and ground state.", "A partly filled 5f shell has several states in r²SCAN, and a calculation can end in one that is up to 0.1 eV per atom above the lowest, with another gap and another ranking of the magnetic orders.", "The ground state's moments on neptunium and plutonium are the spins alone, without the orbital moments that spin–orbit coupling brings. The real moments on neptunium and plutonium, and their order, may be quite different, or they may vanish.", "r²SCAN puts the filled 5f levels of neptunium and plutonium too high and the empty ones too low, so the real gap may be much wider than r²SCAN's.", "r²SCAN can choose the wrong magnetic order, or give one to a crystal that really has none."], "caution": "Some of these results are doubtful; see the notes after them.", "values": {"electron_mass_mₑ": 7.0, "electron_masses_by_direction_mₑ": {"in the ab plane": 9.2, "along c": 4.7}, "electron_density_of_states_mass_mₑ": 6.2, "effective_density_of_conduction_states_at_300_K_per_cm3": 3.9e+20, "conduction_bottom_at": "zone-boundary point k = (0.5, 0.5, 0)", "distance_to_the_next_conduction_band_of_its_spin_eV": 0.0, "distance_to_the_conduction_bottom_of_the_other_spin_eV": 1.17, "hole_mass_mₑ": 1.3, "hole_masses_by_direction_mₑ": {"in the ab plane": 1.9, "along c": 0.74}, "hole_density_of_states_mass_mₑ": 0.78, "effective_density_of_valence_states_at_300_K_per_cm3": 1.7e+19, "valence_top_at": "zone-boundary point k = (1, 0, 0)", "distance_to_the_next_valence_band_of_its_spin_eV": 0.35, "distance_to_the_valence_top_of_the_other_spin_eV": 0.45}, "structure": {"cell": {"a": 10.236, "c": 6.523}, "sites": [["Np", "8h", 0.2001, 0.3994, 0], ["Pu", "2a", 0, 0, 0], ["S", "4d", 0, 0.5, 0.25], ["S", "16i", 0.0999, 0.1995, 0.2512]], "relaxed_in": "r²SCAN", "starting_structure": "a calculated one from the Alexandria database"}, "ground_state": {"method": "r²SCAN", "program": "dft", "energy_above_hull_meV_per_atom": 24, "magnetic_order": "ferromagnetic", "kind_of_order_is_decided_in_this_method": false}, "notes_on_the_results": {"notes": ["HSE06 puts the valence top at zone-boundary point k = (0.5, 0.5, 0), so the holes' masses may differ from these.", "The gap of these bands, 0.35 eV, is well under HSE06's, 1.42, so their edges may be other states than the real ones, or have other shapes.", "The remaining notes are on the crystal's structure and ground state.", "The magnetic order is undecided, since the lowest states are too close to rank with confidence.", "The gap depends on the order: in r²SCAN and on the same k-points, another state, with opposed spins and no net moment, has a gap that is 0.34 eV wider."]}, "run_times": {"this_property": ["r²SCAN single point with band energies, 5 runs (15 atoms, 192 k-points, spin-polarised): from 69 s (bands at 28 k-points) to 3.3 min (bands at 320 k-points) on 16 vCPUs, summing to 10 min.", "BoltzTraP2, band interpolation and Boltzmann transport (15 atoms, 13 bands, 304 irreducible k-points): 6 s on 4 vCPUs (Intel Xeon).", "Together these used 2.7 vCPU-hours."]}}